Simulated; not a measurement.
{"formula": "Sr2MnRhO6", "space_group": "I4/m", "property": "plasma frequency and Fermi velocity", "method": {"name": "r²SCAN+U (U = 1.7 eV on Mn)", "program": "The DFT code and BoltzTraP2 26.3.1", "known_error": "In our tests on 28 metals, its plasma frequencies missed the measured ones by 13% in the median and were mostly too high, most of all in the magnets Fe and FeSn, at 1.7 and 2.6 times the measured."}, "notes": ["BoltzTraP2 interpolated the bands from 242 irreducible k-points. The sums over the Fermi surface are at 300 K, without spin–orbit coupling. The plasma frequency is Drude's, unscreened. All electrons are taken to have one mean free path λ, which isn't calculated. Correlations that make electrons heavier are left out.", "These figures depend on the U, and this method can leave a real Mott insulator metallic.", "These are the figures of the magnetic order that is given, and can change much with that order.", "The remaining notes are on the crystal's structure and ground state.", "r²SCAN+U can choose the wrong magnetic order, or give one to a crystal that really has none."], "caution": "The crystal's structure or ground state is in some doubt; see the notes after the results.", "structure": {"cell": {"a": 5.432, "c": 7.859}, "sites": [["Sr", "4d", 0, 0.5, 0.25], ["Mn", "2a", 0, 0, 0], ["Rh", "2b", 0, 0, 0.5], ["O", "4e", 0, 0, 0.2455], ["O", "8h", 0.2057, 0.283, 0]], "relaxed_in": "r²SCAN+U (U = 1.7 eV on Mn)", "starting_structure": "a calculated one from the Alexandria database"}, "values": {"plasma_frequency_eV": 2.65, "rms_fermi_velocity_1e5_m_per_s": 2.87, "resistivity_times_mean_free_path_1e-16_ohm_m2": 21.9, "lowest_plasma_frequency_eV": 2.21, "highest_plasma_frequency_eV": 3.36, "resistivity_times_mean_free_path_along_best_axis_1e-16_ohm_m2": 16.0, "resistivity_times_mean_free_path_along_worst_axis_1e-16_ohm_m2": 26.9, "spin_polarisation_of_current_percent": -31}, "ground_state": {"method": "r²SCAN+U", "program": "dft", "energy_above_hull_meV_per_atom": 48, "magnetic_order": "ferromagnetic"}, "notes_on_the_results": {"notes": ["The plasma frequency is 2.21 eV in the ab plane and 3.36 along c, with a root mean square of 2.65.", "The resistivity times λ is 26.9 × 10⁻¹⁶ Ω m² in the ab plane and 16.0 along c, with a harmonic mean of 21.9.", "The mean plasma frequency is 1.55 eV for the majority spin and 2.14 eV for the minority spin, which add in squares. In these sums the two spins have 0.06 and 0.31 states per eV and atom, with root-mean-square velocities of 4.15 and 2.55 × 10⁵ m/s. With one relaxation time, the current's spin polarisation is 31%, in favour of the minority spin.", "The remaining notes are on the crystal's structure and ground state.", "The crystal comes out as a metal with its U, which suits insulators: a U favours moments, and an order of charges or orbitals that would open a gap can be missed.", "The ground state leaves out spin–orbit coupling, which is strong on Rh, and can change or remove the moments, and with them the order and any gap."]}, "run_times": {"this_property": ["r²SCAN+U single point with band energies, 3 runs (10 atoms, 1,024 k-points, spin-polarised): from 21 s (bands at 87 k-points) to 33 s (bands at 320 k-points) on 16 vCPUs (AMD EPYC), summing to 80 s.", "BoltzTraP2, band interpolation and Boltzmann transport, 2 runs (10 atoms, 7 bands): 9 s (242 irreducible k-points) and 10 s (87 irreducible k-points) on 4 vCPUs (AMD EPYC).", "Together these used 23 vCPU-minutes."]}}